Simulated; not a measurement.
{"formula": "CaZrTeO6", "space_group": "P-31c", "property": "refractive index and optical absorption", "method": {"name": "r²SCAN by independent particles, moved to HSE06's gap, without excitons, local fields, phonons or spin–orbit coupling", "program": "dft", "known_error": "In our tests on 54 crystals with direct gaps over 1.2 eV, it missed the refractive index measured below the gap by 3% on average, while Abbe numbers were about a quarter too high, and absorption near the edge was often only half the measured."}, "notes": ["If p, d or f levels of Te form a band edge, spin–orbit coupling mixes them, which can brighten a weak or forbidden transition, though not one that parity forbids.", "The remaining notes are on the crystal's structure and ground state.", "The crystal lies 43 meV per atom above another structure of this formula, one from our own calculations in space group Pna2_1.", "The gap in r²SCAN is typically 20 to 30% too narrow, by our tests."], "values": {"refractive_index_at_long_wavelengths": 1.86, "electronic_permittivity": 3.46, "refractive_index_at_589_nm": 1.89, "refractive_index_at_589_nm_by_polarisation": {"across c": 1.93, "along c": 1.81}, "birefringence_at_long_wavelengths": 0.116, "birefringence_at_589_nm": 0.125, "abbe_number": 42, "onset_of_direct_absorption_at_1_per_μm_eV": 5.32, "onset_above_band_gap_eV": 0.34, "onset_of_direct_absorption_at_10_per_μm_eV": 5.83, "direct_absorption_at_589_nm_per_μm": 0, "efficiency_of_an_ideal_solar_cell_0.5_μm_thick_by_direct_absorption_percent": 0.0}, "structure": {"cell": {"a": 5.378, "c": 9.818}, "sites": [["Ca", "2b", 0, 0, 0], ["Zr", "2c", "1/3", "2/3", 0.25], ["Te", "2d", "2/3", "1/3", 0.25], ["O", "12i", 0.0247, 0.3799, 0.6407]], "relaxed_in": "r²SCAN", "starting_structure": "a calculated one from the Alexandria database"}, "ground_state": {"method": "r²SCAN", "program": "dft", "energy_above_hull_meV_per_atom": 43, "magnetic_order": "none"}, "notes_on_the_results": {"notes": ["Every transition is moved up by 1.15 eV, which makes the least direct gap 5.02 eV, as in HSE06. The band gap in HSE06 is 4.97 eV, and without phonons nothing is absorbed between the two.", "The transition across r²SCAN's least direct gap, at Γ, is weak: its Kane energy 2|p|²/m is 0.02 eV, as a mean over polarisations (0.03 across c and 0.00 along c). That is summed over the 2 transitions within about 0.03 eV of the lowest. The first transition at that point whose mean Kane energy is 1 eV or more lies 0.80 eV higher.", "The polarisations' onsets lie close together: their spread, from where one reaches 1 per μm to where all do, is 0.08 eV.", "Up to 12 eV, the mean ε₂, smoothed, has peaks of 2.8 at 6.0 eV, 2.6 at 7.8 eV, 2.6 at 8.5 eV and 8.7 at 10.3 eV.", "The onsets share the error of HSE06's gap. In our tests on crystals other than halides to which it gave 4 to 6 eV, HSE06 missed 14 measured band gaps by 0.4 eV on average, nearly always too narrow, and 28 edges of absorption by as much, either way."]}, "run_times": {"this_property": ["HSE06 single point with band energies (18 atoms, 32 k-points, bands at 2 k-points): 28 s on 16 vCPUs (AMD EPYC).", "r²SCAN single point with independent-particle optics, 2 runs (18 atoms, 75 k-points): 14 s (1 k-point for the optics, 52 empty bands) and 4.7 min (74 empty bands) on 4 vCPUs (AMD EPYC).", "Together these used 27 vCPU-minutes."]}}